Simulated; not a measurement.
{"step": "Ru(EtCp)* + H* → Ru* + EtCpH*", "abbreviations": {"EtCpH": "1-ethylcyclopentadiene, C7H10", "EtCp": "ethylcyclopentadienyl, C7H9"}, "face": "CsCl-type RuSi(110)", "about": "Part of a network of reactions for the thermal atomic layer deposition of RuSi on itself. The slab was cut from the crystal at rev-vdW-DF2's lattice (a = 2.931 Å), and is 6.3 Å thick, with its lowest 50% of atoms held and Ru and Si outermost. In rev-vdW-DF2 it had the lowest surface energy of 8 endings of 5 low-index faces that aren't polar, each in its smallest cell, at chemical potentials midway between those of the film's equilibria with its two neighbouring solids. In rev-vdW-DF2's tests of this slab with Cl, CO and an adatom, a finer k-mesh than the energies' moved an energy of adsorption by up to 0.03 eV (1.5%), a wider cell (where the site was the same) by 0.02 eV (1.1%), and more held layers by 0.04 eV (2.2%), where the percentages are of those energies' mean size. The film is taken to be this form of the crystal, though it may grow in another, or be amorphous.", "method": "Plane-wave PAW DFT in our DFT code. rev-vdW-DF2 made the structures and vibrations, from starts that learned potentials proposed, and r²SCAN+rVV10, optB88-vdW and RPBE are single points on those structures. optB88-vdW is close kin to rev-vdW-DF2, so their agreement shows little, and RPBE has no dispersion, so it binds large fragments too weakly. A star marks what is adsorbed. Each fragment is alone in its cell on a clean face, where a film that grows is crowded and rough. Energies are electronic, with no zero-point energy unless they say so. The slab is Ru32Si32, with its lowest 32 atoms held, in a cell of 0.97 nm² by 25 Å, with a dipole correction. Its k-mesh is 2×2 shifted for structures and 3×3 for energies, which are extrapolated from a Gaussian smearing of 0.2 eV. Each energy had a search for lower electronic states. rev-vdW-DF2's also tested for a magnet, and the other methods have spin only where it found one. Wavenumbers are with the slab held still, so by the reduced mass the stretch of a bond to one of its atoms is too low, by up to about half where that atom is much the lighter. Reactants and products are each at their lowest found, and apart, from runs that aren't among those timed here. Atoms count as bonded within 1.22 times the sum of their covalent radii plus 0.1 Å, and hollows of different stacking aren't told apart.", "search": "The learned potential PET-MAD began 64 scans, and refined the lowest. Another learned potential climbed from 32 copies of the lowest tops. DFT tried 2 of the lowest paths, and a lower one may exist. Moves between sites and conformers are taken to be faster than the step. One calculator jumped between all these structures, which is the likely cause of any warning on its trajectory's energy.", "known_errors": ["Against 15 barriers of small molecules on Ru, Rh, Ir and NiAl, derived from measurements (three are those of functionals that match molecular beams, one of them RPBE), the mean absolute error was 0.41 eV (46% of the mean size) in rev-vdW-DF2, 0.50 (55%) in r²SCAN+rVV10, 0.35 (39%) in optB88-vdW and 0.16 (18%) in RPBE. On average rev-vdW-DF2 put the 7 from the gas 0.56 eV (77%) too low, the 5 splittings on the surface 0.29 eV (31%) too low and the 3 recombinations 0.28 eV (22%) too high. In rev-vdW-DF2, 29 differences between them of over 0.2 eV (0.87 on average) were 58% off, and 86% had the right sign. So rev-vdW-DF2 missed our pass mark (0.2 eV and 25%, with differences under 50% off and 85% right in sign). RPBE met it. Trends between faces are barely tested. No measured case had a halogen, a precursor or a large ligand, or was on Mo or a silicide.", "In all 26 whole reactions that were checked against tabulated enthalpies (of metal halides, carbonyls and RuO₄), all four methods put the way from the gaseous precursor to the film too far uphill, by a mean 1.6 to 1.9 eV a molecule (47% to 57% of the mean size). Their spread doesn't show this error, and how it's shared among the steps is unknown.", "A random 162 steps were searched again on PET-MAD alone, about three times as hard and from another seed. In rev-vdW-DF2 its top was over 0.1 eV lower (about 14% of a typical barrier) in 24, and that much higher in 11. Only 10 of the lower ones were converged saddles that lead to the products, and those were at most 0.5 eV lower.", "As a test of the program alone, VASP made r²SCAN+rVV10 single points on the same structures for 1099 steps of smaller fragments without spin. Its barriers differed from our DFT code's by a mean 0.004 eV (0.6% of their mean size), and by at most 0.03."], "outcome": "The top is a saddle that was converged on DFT's forces, with a negative curvature along its mode. DFT relaxations from its two sides gave the structures before and after it. Those could stop at 0.05 eV/Å, so either may be a shelf and no true minimum. It's the highest point of a path of several stages, not all of which DFT followed.", "top_above_the_reactants_eV": {"rev-vdW-DF2": 2.67, "r²SCAN+rVV10": 2.73, "optB88-vdW": 2.6, "RPBE": 3.17, "range": "0.57 eV, 20% of their mean size (0.13 eV without RPBE)"}, "reaction_energy_eV": {"rev-vdW-DF2": 1.45, "r²SCAN+rVV10": 1.42, "optB88-vdW": 1.49, "RPBE": 1.85, "range": "0.43 eV, 28% of their mean size (0.07 eV without RPBE)", "signs": "agree"}, "rates": {"about": "By transition-state theory, at kT/h over the highest in free energy of the top and the two sides, with no tunnelling, diffusion or count of equivalent paths. Where two fragments meet, a constant is per site, and is to be multiplied by both coverages. The adsorbate's atoms vibrate harmonically on a rigid slab, with imaginary modes and those under 50 cm⁻¹ raised to that, which understates the entropy of what is loosely bound.", "°C": [200, 300, 400], "forward": {"rev-vdW-DF2_zero_point_change_to_the_top_eV": 0.06, "rev-vdW-DF2_prefactor_over_the_top_at_300_°C_per_s": "1.3e+11", "log10_rate_constant_per_s": {"rev-vdW-DF2": [-17.9, -12.9, -9.4], "r²SCAN+rVV10": [-18.6, -13.5, -9.8], "optB88-vdW": [-17.2, -12.3, -8.9], "RPBE": [-23.3, -17.3, -13.1], "range": [6.1, 5.0, 4.2], "range_without_RPBE": [1.4, 1.2, 0.9]}}, "backward": {"rev-vdW-DF2_zero_point_change_to_the_top_eV": -0.04, "rev-vdW-DF2_prefactor_over_the_top_at_300_°C_per_s": "1.7e+12", "log10_rate_constant_per_s": {"rev-vdW-DF2": [-0.3, 1.9, 3.5], "r²SCAN+rVV10": [-1.3, 1.1, 2.8], "optB88-vdW": [0.8, 2.8, 4.2], "RPBE": [-1.4, 1.0, 2.7], "range": [2.2, 1.8, 1.5], "range_without_RPBE": [2.1, 1.7, 1.4]}}}, "in_rev-vdW-DF2": {"apart": {"Ru(EtCp)*": "Ru to 2 Ru and 2 Si", "H*": "H to 1 Ru", "Ru*": "Ru to 2 Ru and 2 Si", "EtCpH*": "C to 1 Ru (×4)"}, "along_the_path": {"before": {"eV_against_the_top_on_the_structures_mesh": -0.57, "parting_Ru1–C12_Å": 2.25, "forming_C10–H18_Å": 1.11, "bonded": "Ru to 2 Ru and 2 Si; C to 1 Si; C to 1 Ru"}, "top": {"eV_against_the_top_on_the_structures_mesh": 0.0, "parting_Ru1–C12_Å": 3.38, "forming_C10–H18_Å": 1.1, "bonded": "Ru to 2 Ru and 2 Si; C to 1 Si; C to 1 Ru (×2)"}, "after": {"eV_against_the_top_on_the_structures_mesh": -0.01, "parting_Ru1–C12_Å": 3.5, "forming_C10–H18_Å": 1.1, "bonded": "Ru to 2 Ru and 2 Si; C to 1 Si; C to 1 Ru (×2); C to 1 Ru and 1 Si"}}, "at_the_top": {"bonds_to_the_slab_Å": {"Ru1–Si(s)": [2.26, 2.26], "Ru1–Ru(s)": [2.55, 2.81], "C9–Si(s)": [2.01], "C12–Ru(s)": [2.32], "C16–Ru(s)": [2.45]}, "own_bonds_Å": {"C2–C6": 1.52, "C6–C9": 1.52, "C9–C10": 1.53, "C10–C12": 1.53, "C12–C14": 1.5, "C9–C16": 1.51, "C14–C16": 1.4}, "bader_charge_e": -1.45, "bader_charges_e": {"Ru1": -0.7, "C2": 0.01, "C6": 0.06, "C9": -0.46, "C10": 0.04, "C12": -0.16, "C14": -0.15, "C16": -0.14}, "work_function_eV": {"clean": 5.14, "with_it": 4.04}, "d_band_centre_of_the_bonded_atoms_when_clean_eV": -1.33, "moment_of_the_cell_μB": 0.89, "largest_move_of_a_slab_atom_Å": 0.5, "wavenumbers_cm-1": "11 88 90 112 129 163 167 196 212 251 255 296 338 408 475 555 605 657 729 746 790 831 895 905 943 959 973 1011 1040 1049 1106 1114 1143 1208 1238 1241 1292 1311 1343 1374 1379 1411 1422 1432 2732 2815 2890 2923 2945 2953 2997 2997 3065 3088", "structure_Å": "Ru1 0.00 0.00 1.49; C2 3.42 -6.28 3.08; H3 3.02 -7.19 3.56; H4 3.62 -6.55 2.02; H5 4.40 -6.05 3.53; C6 2.44 -5.12 3.18; H7 1.43 -5.46 2.88; H8 2.35 -4.82 4.24; C9 2.82 -3.88 2.38; C10 2.16 -2.59 2.86; H11 2.34 -2.47 3.95; C12 2.95 -1.52 2.09; H13 2.91 -0.50 2.47; C14 4.33 -2.10 2.12; H15 5.23 -1.51 2.30; C16 4.27 -3.49 2.28; H17 5.10 -4.11 2.63; H18 1.07 -2.57 2.68; Si(s) 1.16 1.19 -0.05; Si(s) -0.80 -1.49 -0.01; Ru(s) -1.63 1.14 -0.12; Ru(s) 1.96 -1.36 0.00; Si(s) 2.46 -3.88 0.40; Ru(s) 5.13 -3.63 -0.01"}}, "doubts": ["Some of these results are doubtful; see the notes after them."], "notes_on_the_results": {"doubts": ["On a rigid slab the saddle has no imaginary mode, so its lowest one is left out of the rates."]}, "run_times": ["a search for a fragment's poses with the learned potential PET-MAD (81 atoms): 743 s on 16 vCPUs (Intel Xeon).", "a search for a step's saddles with the learned potential PET-MAD (82 atoms): 3,316 s on 16 vCPUs (Intel Xeon).", "rev-vdW-DF2 search for a saddle and its ends in our DFT code, with the learned potential PET-MAD choosing the steps (82 atoms): 797 s on 16 vCPUs (AMD EPYC).", "rev-vdW-DF2 relaxation of a slab in our DFT code (64 atoms): 22 s on 16 vCPUs (AMD EPYC).", "rev-vdW-DF2 single point on a slab in our DFT code, with a search for lower electronic states, 3 runs (64 to 82 atoms): 13 to 193 s each on 16 vCPUs (AMD EPYC).", "r²SCAN+rVV10 single point on a slab in our DFT code, with a search for lower electronic states, 2 runs (64 to 82 atoms): 79 to 254 s each on 16 vCPUs (AMD EPYC).", "optB88-vdW single point on a slab in our DFT code, with a search for lower electronic states, 2 runs (64 to 82 atoms): 22 to 180 s each on 16 vCPUs (AMD EPYC).", "RPBE single point on a slab in our DFT code, with a search for lower electronic states, 2 runs (64 to 82 atoms): 19 to 244 s each on 16 vCPUs (AMD EPYC, Intel Xeon).", "searches for saddles and their ends with a learned potential, and not DFT (82 atoms): 27 s on one shared H100.", "rev-vdW-DF2 force constants of an adsorbate by finite differences in our DFT code, 3 runs (82 atoms): 620 to 657 s each on 16 vCPUs (AMD EPYC)."]}